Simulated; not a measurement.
{"formula": "BaSrZn2", "space_group": "P4/mmm", "property": "Bader charges", "method": {"name": "r²SCAN, with Bader's analysis of the density", "program": "our DFT code", "known_error": "In our tests on over 100 crystals, our DFT code's and VASP's mean charges of an element differed by 0.01 e in the median, and by about 0.3 e at most, in perchlorates, where our DFT code's match a calculation with all the electrons."}, "notes": ["A Bader charge is not an oxidation state: in a salt it's usually smaller, and in an alloy it also counts how the atoms share the space.", "Our own script averages the atoms' charges, and gives any maximum of the density on a bond between two like atoms of a non-metal or metalloid to those atoms.", "Electrons between the atoms, as in an electride, count as an atom's unless the density has a maximum there."], "values": {"mean_charges_e": {"Ba": 1.01, "Sr": 1.25, "Zn": -1.13}, "mean_basin_volumes_Å3": {"Ba": 30.3, "Sr": 23.0, "Zn": 36.5}}, "structure": {"cell": {"a": 5.638, "c": 3.975}, "sites": [["Ba", "1a", 0, 0, 0], ["Sr", "1c", 0.5, 0.5, 0], ["Zn", "2e", 0, 0.5, 0.5]], "relaxed_in": "r²SCAN", "starting_structure": "a calculated one from the Alexandria database"}, "ground_state": {"method": "r²SCAN", "program": "our DFT code", "energy_above_hull_meV_per_atom": 58, "magnetic_order": "none"}, "notes_on_the_results": {"notes": ["The remaining notes are on the crystal's structure and ground state.", "The crystal lies 58 meV per atom above another structure of this formula, one from Alexandria in space group R3m."]}, "run_times": {"this_property": ["Our DFT code, r²SCAN single point with Bader charges (4 atoms, 1,764 k-points): 27 s on 4 vCPUs (Intel Xeon)."]}}